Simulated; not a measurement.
{"formula": "Mg4AuBi", "space_group": "Pmc2_1", "property": "plasma frequency and Fermi velocity", "method": {"name": "r²SCAN", "program": "The DFT code and BoltzTraP2 26.3.1", "known_error": "In our tests on 28 metals, its plasma frequencies missed the measured ones by 13% in the median and were mostly too high, most of all in the magnets Fe and FeSn, at 1.7 and 2.6 times the measured."}, "notes": ["BoltzTraP2 interpolated the bands from 924 irreducible k-points. The sums over the Fermi surface are at 300 K, without spin–orbit coupling. The plasma frequency is Drude's, unscreened. All electrons are taken to have one mean free path λ, which isn't calculated. Correlations that make electrons heavier are left out."], "caution": "The crystal's structure or ground state is in some doubt; see the notes after the results.", "structure": {"cell": {"a": 4.295, "b": 8.856, "c": 7.098}, "sites": [["Mg", "2a", 0, 0.1252, 0], ["Mg", "2a", 0, 0.3256, 0.4149], ["Mg", "2b", 0.5, 0.2192, 0.7066], ["Mg", "2b", 0.5, 0.4352, 0.0783], ["Au", "2a", 0, 0.3906, 0.7927], ["Bi", "2b", 0.5, 0.1093, 0.3038]], "relaxed_in": "r²SCAN", "starting_structure": "a calculated one, made by putting other elements into a structure from the Materials Project or the Crystallography Open Database and relaxing it with the learned potential PET-OMat"}, "values": {"plasma_frequency_eV": 3.72, "rms_fermi_velocity_1e5_m_per_s": 7.4, "resistivity_times_mean_free_path_1e-16_ohm_m2": 28.1, "lowest_plasma_frequency_eV": 2.72, "highest_plasma_frequency_eV": 4.19, "resistivity_times_mean_free_path_along_best_axis_1e-16_ohm_m2": 23.3, "resistivity_times_mean_free_path_along_worst_axis_1e-16_ohm_m2": 46.9}, "ground_state": {"method": "r²SCAN", "program": "dft", "energy_above_hull_meV_per_atom": 48, "magnetic_order": "none"}, "notes_on_the_results": {"notes": ["The plasma frequency is 4.19 eV along a, 4.06 along c and 2.72 along b, with a root mean square of 3.72. On their own k-mesh, these sums have 0.22 states per eV and atom at the Fermi level.", "The resistivity times λ is 23.3 × 10⁻¹⁶ Ω m² along a, 23.5 along c and 46.9 along b, with a harmonic mean of 28.1.", "The remaining notes are on the crystal's structure and ground state.", "Another structure of this formula, one from Alexandria in space group P4/mmm, lies 28 meV per atom below the crystal."]}, "run_times": {"this_property": ["r²SCAN single point with band energies, 7 runs (12 atoms, 168 k-points): from 13 s (bands at 60 k-points) to 65 s (bands at 320 k-points) on 16 vCPUs (AMD EPYC), summing to 3.7 min.", "BoltzTraP2, band interpolation and Boltzmann transport, 4 runs (12 atoms, 5 bands): from 5 s (60 irreducible k-points) to 13 s (924 irreducible k-points) on 4 vCPUs (AMD EPYC), summing to 34 s.", "Together these used 62 vCPU-minutes."]}}